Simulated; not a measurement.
{"formula": "Cu2ZrSe3", "space_group": "P2_1/m", "property": "band gap", "method": {"name": "HSE06, without phonons or spin–orbit coupling, but for the values that name the coupling", "program": "dft", "known_error": "In our tests on nine compounds of Cu with an early transition metal, HSE06 was usually too wide, by 0.3 eV on average, and in two such oxides of Ag it was within 0.25."}, "notes": ["HSE06's band edges were sought on its k-mesh, at points where the ground state's bands lie at or near their edges, and where its own levels pointed to a narrower gap. So a place that symmetry doesn't fix is usually taken from those bands, and is only rough.", "Coordinates of k are in the reciprocal axes of the conventional cell."], "values": {"band_gap_eV": 1.01, "gap_type": "indirect", "valence_top_at": "zone-boundary point k = (0.5, 0, 0)", "conduction_bottom_at": "near k = (0.21, 0, −0.41)", "least_direct_gap_eV": 1.09, "least_direct_gap_at": "near k = (0.21, 0, −0.41)", "band_gap_with_spin_orbit_eV": 1.01}, "structure": {"cell": {"a": 6.99, "b": 3.777, "c": 10.033, "beta": 101}, "sites": [["Cu", "2e", 0.0574, 0.25, 0.424], ["Cu", "2e", 0.582, 0.25, 0.0835], ["Zr", "2e", 0.2465, 0.25, 0.7058], ["Se", "2e", 0.5907, 0.25, 0.8388], ["Se", "2e", 0.7245, 0.25, 0.4955], ["Se", "2e", 0.935, 0.25, 0.1767]], "relaxed_in": "r²SCAN+rVV10", "starting_structure": "a calculated one from the Alexandria database"}, "ground_state": {"method": "r²SCAN+rVV10", "program": "dft", "energy_above_hull_meV_per_atom": 45, "band_gap_eV": 0.47, "magnetic_order": "none"}, "notes_on_the_results": {"notes": ["Spin–orbit coupling doesn't change the gap in r²SCAN on this structure, and so is taken not to change HSE06's.", "The remaining notes are on the crystal's structure and ground state.", "The crystal lies 45 meV per atom above another structure of this formula, one built by analogy with a form of Cu₂ZrTe₃, in space group C2/m."]}, "run_times": {"this_property": ["HSE06 single point with band energies (12 atoms, 70 k-points, bands at 6 k-points): 45 s on 16 vCPUs (AMD EPYC).", "r²SCAN single point, 2 runs (12 atoms): 11 s (36 k-points) and 30 s (150 k-points) on 4 vCPUs (AMD EPYC).", "r²SCAN single point with band energies, 2 runs (12 atoms, 80 k-points): 10 s (bands at 50 k-points) and 14 s (bands at 150 k-points) on 16 vCPUs (AMD EPYC).", "r²SCAN single point with band energies, 2 runs (12 atoms, 80 k-points): 16 s (bands at 10 k-points) and 21 s (bands at 20 k-points) on 4 vCPUs (AMD EPYC).", "r²SCAN+SOC single point with band energies (12 atoms, 60 k-points, with a search for the band edges over many further k-points): 20 s on 16 vCPUs (AMD EPYC).", "Together these used 29 vCPU-minutes.", "Of these, the runs added for a study of the band edges with spin–orbit coupling (methods run: r²SCAN, r²SCAN+SOC) used 17 vCPU-minutes.", "A calculation may also rest on runs that weren't added for it."]}}